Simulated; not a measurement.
{"formula": "KPaPd2Sb2", "space_group": "P-3m1", "property": "electric field gradients and quadrupole couplings", "method": {"name": "r²SCAN+rVV10", "program": "our DFT code", "known_error": "In our tests on 74 crystals, 83 quadrupole couplings of various elements lay typically 10% from the measured ones, and within 25% four times in five, though small ones can be far off."}, "notes": ["The gradients are for atoms at rest. Vzz is the tensor's principal value of largest size. A coupling is the size of eQVzz/h, for the isotope's tabulated quadrupole moment Q (Stone, IAEA, INDC(NDS)-0833, 2021).", "Spin–orbit coupling is left out, which can move the gradients at and beside Pa and Sb. In our tests it moved some heavy elements' by next to nothing, and Bi's in Bi₂Se₃ by over half.", "The gradient at Pd is what is left of large parts that cancel. In our repeats of gradients over 0.3 × 10²¹ V/m² that passed our other checks, our DFT code's and VASP's sizes differed by over a quarter at 3 of 36 sites of Pd and 12 of 55 of Pt.", "The remaining notes are on the crystal's structure and ground state.", "Few compounds of Pa have been made, so a missing competing phase is likelier than usual.", "The ground state's two gaps alone don't show whether spin–orbit coupling has inverted the bands.", "Without spin–orbit coupling, a narrow gap in r²SCAN+rVV10 of a compound of Sb, Te, Hg or Tl can be too wide as well as too narrow."], "structure": {"cell": {"a": 4.534, "c": 8.797}, "sites": [["K", "1a", 0, 0, 0], ["Pa", "1b", 0, 0, 0.5], ["Pd", "2d", "1/3", "2/3", 0.3229], ["Sb", "2d", "1/3", "2/3", 0.7221]], "relaxed_in": "r²SCAN+rVV10", "starting_structure": "a calculated one from the Alexandria database"}, "values": {"sites": {"K": {"Vzz_1e21_V_per_m2": -0.69, "asymmetry": 0.0, "isotope": "39K", "quadrupole_coupling_size_MHz": 1.01, "highest_NQR_line_MHz": 0.505}, "Pa": {"Vzz_1e21_V_per_m2": null}, "Pd": {"Vzz_1e21_V_per_m2": 10.1, "asymmetry": 0.0, "isotope": "105Pd", "quadrupole_coupling_size_MHz": 162, "highest_NQR_line_MHz": 48.5}, "Sb": {"Vzz_1e21_V_per_m2": -9.38, "asymmetry": 0.0, "Vzz_axis": "along c", "isotope": "121Sb", "quadrupole_coupling_size_MHz": 123, "highest_NQR_line_MHz": 37.0}}}, "ground_state": {"method": "r²SCAN+rVV10", "program": "our DFT code", "energy_above_hull_meV_per_atom": 14, "magnetic_order": "none"}, "notes_on_the_results": {"notes": ["In 10²¹ V/m², Vzz comes out as +12.0 (asymmetry 0.00) at Pa. That isn't given as a value, since the f shell may be partly filled, and this calculation can't be relied on for which of its orbitals are filled.", "By Löwdin's projections, Sb's p orbital along the axis of Vzz holds 1.36 electrons, and the two across it 1.19 each on average. These counts move charge from anions to cations, so they compare only between sites with like neighbours, and to about 0.03 electron. In our tests an imbalance of under 0.2 electron followed the gradient poorly."]}, "run_times": {"this_property": ["Our DFT code, r²SCAN+rVV10 single point with electric field gradients, 2 runs (6 atoms): 20 s (1,536 k-points) and 47 s (3,087 k-points) on 16 vCPUs (Intel Xeon).", "Our DFT code, r²SCAN+rVV10 single point (6 atoms, 726 k-points): 59 s on 4 vCPUs (Intel Xeon).", "Together these used 22 vCPU-minutes."]}}